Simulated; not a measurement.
{"formula": "SrIrIn2", "space_group": "Cmcm", "property": "surface energy and work function", "of": {"face": "(0 1 0)", "termination": "Sr, with 2 In at 1.08 Å beneath it as cut"}, "method": {"name": "r²SCAN on a slab", "program": "dft", "known_error": "In our r²SCAN tests, work functions were 0.2 eV too low on average and up to 0.7 (37 faces of 16 crystals), and five elements' mean surface energies within 21% of measurement; compounds' are untested."}, "notes": ["The surface stress is rough: in our test on one face of a metal, it went from 0.8 to 1.9 N/m with the mesh and the thickness.", "The cut breaks 22.9 Sr–In (3.61 Å), 5.7 In–In (3.59 Å) and 5.7 Sr–Ir (3.08 Å) bonds per nm², for the two new faces together.", "The slab is bare and stoichiometric. A learned potential (PET-OMat) chose its cut and starting positions, from which r²SCAN relaxed it. A reconstruction may have been missed, and no other thickness was tried.", "The values leave out spin–orbit coupling."], "values": {"surface_energy_J_per_m2": 0.73, "work_function_eV": 2.38, "tensile_surface_stress_averaged_over_directions_N_per_m": 0.7, "outer_atoms_move_out_from_slab_middle_A": {"Sr": -0.15}}, "structure": {"cell": {"a": 4.398, "b": 11.091, "c": 7.96}, "sites": [["Sr", "4c", 0, 0.0593, 0.25], ["Ir", "4c", 0, 0.7814, 0.25], ["In", "8f", 0, 0.3429, 0.054]], "relaxed_in": "r²SCAN", "starting_structure": "a calculated one from the Materials Project", "slab": {"atoms": 24, "thickness_A": 16.6, "surface_cell": {"a": 4.4, "b": 7.96, "gamma": 90.0}}}, "ground_state": {"method": "r²SCAN", "program": "dft", "energy_above_hull_meV_per_atom": 0, "magnetic_order": "none"}, "run_times": {"this_property": ["The learned potential PET-OMat, first guess at the structure, which DFT may not use (8 atoms): 9 s on 4 vCPUs (AMD EPYC).", "The learned potential PET-OMat, screening and relaxations of candidate slabs, 3 runs (at most 112 atoms): from 30 s (1 face) to 2.7 min (14 faces) on 16 vCPUs, summing to 3.8 min.", "r²SCAN relaxation in a fixed cell, 3 runs (cell with vacuum): from 30 s (16 atoms, 81 k-points, 5 steps) to 64 s (40 atoms, 20 k-points, 6 steps) on 16 vCPUs (AMD EPYC), summing to 2.2 min.", "r²SCAN single point, 6 runs: from 14 s (8 atoms, 1,050 k-points) to 54 s (40 atoms, 35 k-points, cell with vacuum) on 16 vCPUs (AMD EPYC), summing to 2.9 min.", "Together these used 2.4 vCPU-hours.", "These runs were for 3 cuts of its faces together."]}}